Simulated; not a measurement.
{"defect": "a dangling bond on Ge, backed by three Ge", "passivant": "O", "place": "1.4 Å into the Ge from interface 2, Ge(001) under GeO₂", "stack": "GeO₂ on Ge(001)", "series": ["one dangling bond's passivants (at H102, a dangling bond on Ge, backed by three Ge) in a stack of GeO₂ on Ge(001), by the passivant", "O on the dangling bonds in a stack of GeO₂ on Ge(001)"], "model": "The clean cell has 193 atoms and is 11.4 × 11.4 Å in the plane. It repeats 18 Å of Ge and 11 Å of amorphous GeO₂, with no vacuum. In the plane the Ge has r²SCAN's lattice constant (a = 5.677 Å). The film is one small, fully bonded network of about 3.6 g/cm³, which stands in for the glass. The channel's atoms with one, two and three bonds to O number 4, 4 and 0 at interface 1, and 1, 4 and 3 at interface 2. The cell is one of 48 networks that were annealed by switching bonds under a model of springs, with six H atoms on chosen sorts of site. The learned potential PET-MAD relaxed the lowest, and r²SCAN chose among eight for a low energy, a clean gap, a small field in the channel and a usual density. The cell was aged until 47 anneals and pushes with PET-MAD proposed nothing that r²SCAN put 0.01 eV lower. r²SCAN then relaxed its atoms and its period. A real interface has many local structures, and this is only one.", "method": "Plane-wave PAW DFT in our DFT code, with waves that fade out about a cutoff of 510 eV and end at 561, the one k-point (¼, ¼, ¼) and 0.01 eV of Gaussian smearing. The meta-GGA r²SCAN and the screened hybrid HSE06 each relaxed all the atoms, at a fixed lattice. The learned potential PET-MAD, which knows no charge, relaxed 11 starts of the bare defect and 42 with the passivant, and proposed their forms. Rough neutral single points, and then the relaxed states' orbitals, suggested which charges could be stable with the Fermi level between about -1.6 and 2.0 eV on HSE06's scale below. No charge past ±4 was tried, nor past ±2 in a cell that differs from the clean one only by an O atom or an added H. r²SCAN relaxed the likeliest forms, and any that were built by rule, with the charge +1, 0 or −1 when bare and 0 or −1 with the passivant. In each charge that the passivated one held, it also relaxed any new form among the lowest two that another learned potential found from those forms and 32 or more distortions. For the passivated defect that search had two rounds, whose starts and forms are counted together, repeats included. The second had more and other distortions, and handed up to twice as many forms to r²SCAN. HSE06 relaxed the lowest of them, and further starts. Each charge's lowest state was then solved again with a free spin and a search for lower electronic states. A charge counts only if it stays at the defect, and its periodic images are removed by this study's own solution of Komsa and Pasquarello's model for layered dielectrics. The single points are only of the charges that HSE06 holds. So small a cell can't show a shallow level. A layer's band edges are calculated apart, in the same functional on a k-mesh, and lined up by the potential at its inner atoms. They are the bulk material's, and lack a thin layer's confinement, though a monolayer's are those of the lone sheet. A crystal's have r²SCAN's shift from spin–orbit coupling, which nothing else has, and a glass's lie in the tails of its bands. No energy has vibrations or temperature.", "known_errors": "Against 10 measured activation energies of H₂'s reaction with dangling bonds and of the H's loss, with zero-point terms, HSE06 was 0.35 eV off on average (16% of their size). That missed our marks, but beat predicting no change between like cases. The others' mean misses were: HISS 0.36 eV (17%), r²SCAN 0.39 eV (18%). At the Si and Ge of a channel, its barriers counted from H₂ in the gas were on average 0.33 eV too low (21%), and its energies to free an H atom 0.48 eV too high (18%). Some of the measured barriers count from H₂ dissolved in the oxide, which could move that first error by 0.1 eV (6%) either way. Those are all in Si, SiGe, SiC or SiO₂, and no other material's, passivant's or step's energy was checked. r²SCAN's anharmonic X–H stretches were on average 2.6% from 12 measured ones, some of them on free surfaces. That failed our check, as it did no better between like cases than predicting no change. Against 10 measured levels of dangling bonds at Si and SiC under SiO₂, HSE06 was 0.58 eV off on average (28% of the gap). That failed our check, as it did no better between like cases than predicting no change. On Si its +1/0 levels were on average 0.31 eV too low (28%), and its 0/−1 levels 0.13 eV too high (12%). On SiC those of a C adatom over a second-layer C, which may not be the measured centre, were 2.01 eV too high (62%). Against 46 measured levels of main-group defects in bulk crystals, placed in the middle of such stacks' channels, HSE06 gave a value for 43, and was 0.13 eV off on average (7% of the gap). That missed our marks, but beat predicting no change between like cases. Against 24 measured levels of transition metals placed likewise, HSE06 was 0.18 eV off on average (13% of the gap). That passed our check. Against 9 measured levels in insulators, which are less surely assigned, HSE06 gave a value for 7, and was 0.54 eV off on average (8% of the insulator's calculated gap), mostly too low. That missed our marks, but beat predicting no change between like cases. Against 36 measured valence offsets at insulators, HSE06 was 0.73 eV off on average (36% of their size), mostly too low. That missed our marks, but beat predicting no change between like cases. HSE06's isotropic hyperfine couplings were a median of 22% from 9 measured ones. That missed our marks, but beat predicting no change between like cases. This stack's HSE06 barrier for holes from Ge into amorphous GeO₂, as a mean over its interfaces, is 0.64 eV (16%) under the median of 3 laboratories' measurements, which span 0.9 eV. A 4×4 k-mesh moved r²SCAN's formation energies of seven defects by up to 0.03 eV (about 1%) in a stack on Si that is 12 Å wide, and a Si vacancy's by 0.18 eV (about 5%) in one of 11 Å. The search for forms had one round unless the method says two, and it can miss a lower one, above all in a glass. After one round, a harder search put some charge over 0.1 eV lower in r²SCAN in 18 of 70 random defects, by 0.55 eV on average (19% of those formation energies) and up to 1.3. After two, a third round did so in 8 of 50 others, by 0.47 eV on average (23% of those formation energies) and up to 1.0. A state with fewer than two unpaired electrons had our DFT code's light search for lower electronic states, and its standard one lowered none of 180 such states. In 139 defects, VASP's r²SCAN levels on the same structures differed by 0.02 eV on average (0.8% of the first layer's HSE06 gap). In 73 cases drawn at random, a wider search from another seed found a passivated form over 0.1 eV lower in r²SCAN for 21, by up to 3.44 eV (74% of its binding energy). In 69 cases, VASP's r²SCAN binding energy on the same structures differed by 0.03 eV on average (0.5%).", "notes": ["The stack was built round an H atom at this site, so a larger passivant may have less room than one that was there as the insulator grew.", "In each charge the search preferred forms in which the passivant stays as a cap on that atom. One with other bonds can be lower.", "In HSE06 the passivant isn't only a cap, as it also bonds to other atoms: in charge −1, Ge123. Such a charge's energies aren't those of one bond.", "Bare: At a level outside the gap of Ge, one of the two charges would in time give its carrier to those bands. It stays at the defect here, since this thin cell's gap is wider or its own atoms hold it.", "With the passivant: Other charges were tried only in r²SCAN, which gave none that HSE06 took up. This cell can't show a shallow level."], "conventions": "Edges, levels and orbitals count from each functional's own valence edge of Ge, where that layer comes nearest to the bare defect. A built-in field makes that edge vary with depth, which moves any energy that changes the charge. A binding energy is what it takes to remove the passivant, and a reaction energy is negative where passivation gives energy off. An energy at an edge or at mid-gap has the Fermi level there in Ge, and each defect in its lowest held charge. Atoms keep their numbers in the clean stack, added ones follow those, and z runs across the layers. Each near atom is at its periodic image nearest the defect, so a bond may cross the cell's edge. An IAO charge is an atom's charge in our DFT code's intrinsic atomic orbitals.", "band_edges_eV": {"HSE06": {"Ge": {"valence": 0.0, "conduction": 0.67}, "amorphous GeO₂": {"valence": -3.17, "conduction": 2.01}}, "HISS": {"Ge": {"valence": 0.0, "conduction": 0.93}, "amorphous GeO₂": {"valence": -3.66, "conduction": 2.62}}, "TASK": {"Ge": {"valence": 0.0, "conduction": 0.73}, "amorphous GeO₂": {"valence": -2.78, "conduction": 2.45}}, "r²SCAN": {"Ge": {"valence": 0.0, "conduction": 0.26}, "amorphous GeO₂": {"valence": -2.48, "conduction": 1.46}}, "G₀W₀ from HSE06, in the bulk crystal, on HSE06's scale, with no like correction to the defect's levels": {"known_error": "G₀W₀'s edges aren't shown to be better than the hybrids'.", "Ge": {"valence": -0.51, "conduction": 0.27}}}, "binding_energy_eV": {"against a free O atom": {"with both in charge −1": {"HSE06": 4.6, "HISS": 4.61, "r²SCAN": 4.94}, "at the valence edge": {"HSE06": 4.48, "HISS": 4.25, "r²SCAN": 4.94}, "at mid-gap": {"HSE06": 4.6, "HISS": 4.61, "r²SCAN": 4.94}, "at the conduction edge": {"HSE06": 4.6, "HISS": 4.61, "r²SCAN": 4.94}}}, "reaction_energy_at_mid-gap_eV": {"exchanging atoms with O₂ molecules": {"HSE06": -1.89, "HISS": -2.08, "r²SCAN": -2.11}, "from H₂O, giving off H₂": {"HSE06": 0.73, "HISS": 0.68, "r²SCAN": 0.37}}, "effect on the gap of Ge": {"bare, it has a deep level in the gap; with the passivant, it has the charge −1 across the gap, as a fixed charge or an ionised acceptor": ["HSE06", "HISS"], "bare, it has the charge −1 across the gap, as a fixed charge or an ionised acceptor; with the passivant, it has the charge −1 across the gap, as a fixed charge or an ionised acceptor": ["r²SCAN"]}, "lowest_held_charges_as_the_Fermi_level_rises_through_that_gap": {"bare": {"HSE06": ["0", "−1"], "HISS": ["0", "−1"], "TASK": ["0", "−1"], "r²SCAN": ["−1"]}, "passivated": {"HSE06": ["−1"], "HISS": ["−1"], "r²SCAN": ["−1"]}}, "charge_transition_levels_eV": {"bare": {"+1/0": {"HSE06": -0.31, "HISS": -0.3, "TASK": -0.68, "r²SCAN": -0.46}, "0/−1": {"HSE06": 0.12, "HISS": 0.36, "TASK": 0.06, "r²SCAN": -0.07}}, "passivated": "No deep level was found."}, "agreement_of_the_functionals": {"spread_of_the_binding_energy_at_mid-gap": "0.34 eV, or 7% of HSE06's binding energy", "all_give_the_reaction_with_the_elements_one_sign": true, "all_give_one_effect_on_the_gap": false}, "bare_at_mid-gap_in_HSE06": [{"charge": "−1", "net_spin_moment_mu_B": 0, "atoms": [{"atom": "Ge4", "bonds_angstrom": {"Ge15": 2.531, "Ge10": 2.557, "Ge3": 2.623}, "bond_angles_degrees": [92.8, 101.0, 101.4], "iao_charge": -0.02, "iao_charge_in_the_clean_stack": 0.12}], "largest_move_of_a_host_atom_angstrom": {"within 5 Å": 0.46, "beyond": 0.07}, "localised_orbitals": [{"eV": -0.22, "spin": "both", "filling": 1.0, "share_on_the_near_atoms": 0.64, "largest_shares": {"Ge4": 0.28, "Ge15": 0.07, "Ge3": 0.07, "Ge10": 0.05}}], "included_correction_for_periodic_images_eV": 0.04}], "passivated_in_HSE06": [{"charge": "−1", "net_spin_moment_mu_B": 0, "atoms": [{"atom": "O194", "bonds_angstrom": {"Ge4": 1.746, "Ge123": 1.824}, "bond_angles_degrees": [118.5], "iao_charge": -0.8}, {"atom": "Ge4", "bonds_angstrom": {"O194": 1.746, "Ge15": 2.503, "Ge10": 2.512, "Ge3": 2.555}, "bond_angles_degrees": [102.5, 104.7, 109.3, 109.7, 110.0, 120.4], "iao_charge": 0.57, "iao_charge_in_the_clean_stack": 0.12}], "new_bonds_angstrom": {"Ge4–O194": 1.75, "Ge123–O194": 1.82}, "largest_move_of_a_host_atom_angstrom": {"within 5 Å": 0.86, "beyond": 0.24}, "included_correction_for_periodic_images_eV": 0.08, "near_atoms_angstrom": {"O194": [0.28, 0.08, -0.82], "Ge4": [-0.28, -0.08, 0.82], "Ge123": [1.14, 1.62, -1.3], "O171": [-0.5, 2.48, -1.08], "Ge3": [-2.1, -1.87, 0.72], "O154": [1.78, 2.28, 0.22], "Ge15": [1.6, -0.89, 2.27], "Ge10": [-1.11, 1.92, 2.09], "O162": [2.65, 0.54, -1.64], "O173": [1.97, -2.41, -1.96], "Ge113": [2.63, -0.9, -2.56], "Ge120": [-1.99, 2.75, -1.86], "O169": [-2.79, 1.3, -2.41], "O163": [-1.55, -2.38, -2.84], "O159": [1.5, 2.71, -2.67], "O132": [1.52, -0.7, -3.9], "Ge20": [0.28, -2.33, 3.74], "Ge12": [-1.17, -3.62, 2.24], "Ge19": [-2.59, 0.59, 3.6]}}], "higher_forms_with_the_passivant": {"charge −1": {"r²SCAN": [{"eV_higher": 0.22, "net_spin_moment_mu_B": 0, "new_bonds_angstrom": {"Ge4–O194": 1.8, "Ge7–O162": 1.91, "Ge123–O194": 1.76}, "broken_bonds_angstrom": {"Ge123–O162": 3.35}}, {"eV_higher": 0.34, "net_spin_moment_mu_B": 0, "new_bonds_angstrom": {"Ge1–O171": 1.93, "Ge4–O194": 1.79, "Ge123–O194": 1.76}, "broken_bonds_angstrom": {"Ge123–O171": 2.71}}]}}, "charges_tried_and_not_held_with_the_passivant": {"r²SCAN": {"0": "a hole lay in the stack's own filled states, wholly or in part"}}, "run_times": ["r²SCAN relaxation in our DFT code, 10 runs (192 to 193 atoms): 119 to 447 s each on 16 vCPUs (AMD EPYC, Intel Xeon).", "search of the defect's forms with the learned potential PET-MAD, 3 runs (192 to 193 atoms): 205 to 259 s each on 16 vCPUs (AMD EPYC).", "r²SCAN single point with a search for lower states in our DFT code, 4 runs (192 to 193 atoms): 159 to 377 s each on 16 vCPUs (AMD EPYC, Intel Xeon).", "r²SCAN rough single points on the proposed forms in our DFT code, 4 runs (192 to 193 atoms): 64 to 205 s each on 16 vCPUs (AMD EPYC, AMD EPYC 9755).", "HSE06 relaxation in our DFT code (193 atoms): 317 s on 32 vCPUs (AMD EPYC).", "HSE06 single point with a search for lower states in our DFT code, 4 runs (192 to 193 atoms): 43 to 49 s each on one H200.", "HSE06 relaxation in our DFT code, 3 runs (192 atoms): 15 to 25 s each on one H200.", "HISS single point with a search for lower states in our DFT code, 4 runs (192 to 193 atoms): 60 to 92 s each on one H200.", "TASK single point with a search for lower states in our DFT code, 4 runs (192 to 193 atoms): 150 to 349 s each on 16 vCPUs (AMD EPYC, Intel Xeon).", "r²SCAN relaxation in our DFT code, 6 runs (193 atoms): 13 to 24 s each on one H100.", "relaxations with a learned potential, and not DFT, 2 runs (193 atoms): 7 to 9 s each on one shared H100.", "r²SCAN single point with a search for lower states in our DFT code (193 atoms): 14 s on one H100.", "HSE06 relaxation in our DFT code (193 atoms): 20 s on one H100.", "HSE06 single point with a search for lower states in our DFT code (193 atoms): 43 s on one H100.", "HISS single point with a search for lower states in our DFT code (193 atoms): 67 s on one H100."]}